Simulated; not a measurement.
{"formula": "Y12Ni6Pt", "space_group": "Im-3", "property": "plasma frequency and Fermi velocity", "method": {"name": "r²SCAN", "program": "The DFT code and BoltzTraP2 26.3.1", "known_error": "In our tests on 28 metals, its plasma frequencies missed the measured ones by 13% in the median and were mostly too high, most of all in the magnets Fe and FeSn, at 1.7 and 2.6 times the measured."}, "notes": ["BoltzTraP2 interpolated the bands from 518 irreducible k-points. The sums over the Fermi surface are at 300 K, without spin–orbit coupling. The plasma frequency is Drude's, unscreened. All electrons are taken to have one mean free path λ, which isn't calculated. Correlations that make electrons heavier are left out.", "These are the figures of the magnetic order that is given, and can change much with that order."], "caution": "The crystal's structure or ground state is in some doubt; see the notes after the results.", "values": {"plasma_frequency_eV": 1.33, "rms_fermi_velocity_1e5_m_per_s": 1.3, "resistivity_times_mean_free_path_1e-16_ohm_m2": 40.7, "spin_polarisation_of_current_percent": -19}, "structure": {"cell": {"a": 9.597}, "sites": [["Y", "24g", 0, 0.1857, 0.2985], ["Ni", "12e", 0.1232, 0, 0.5], ["Pt", "2a", 0, 0, 0]], "relaxed_in": "r²SCAN", "starting_structure": "a calculated one from the Alexandria database"}, "ground_state": {"method": "r²SCAN", "program": "dft", "energy_above_hull_meV_per_atom": 55, "magnetic_order": "ferromagnetic", "kind_of_order_is_decided_in_this_method": false}, "notes_on_the_results": {"notes": ["The mean plasma frequency is 0.85 eV for the majority spin and 1.03 eV for the minority spin, which add in squares. In these sums the two spins have 0.35 and 0.59 states per eV and atom, with root-mean-square velocities of 1.36 and 1.27 × 10⁵ m/s. With one relaxation time, the current's spin polarisation is 19%, in favour of the minority spin.", "The remaining notes are on the crystal's structure and ground state.", "The magnetic order is undecided, since the lowest states are too close to rank with confidence. DFT often gives a metal weak moments that the real one lacks, so this one's may not be real."]}, "run_times": {"this_property": ["r²SCAN single point with band energies, 10 runs (19 atoms, 6×6×6 k-mesh, spin-polarised): from 44 s (bands at 18 k-points) to 3.1 min (bands at 320 k-points) on 16 vCPUs (Intel Xeon), summing to 19 min.", "BoltzTraP2, band interpolation and Boltzmann transport, 5 runs (19 atoms): from 4 s (25 bands, 18 irreducible k-points) to 13 s (26 bands, 518 irreducible k-points) on 4 vCPUs, summing to 31 s.", "Together these used 5.1 vCPU-hours."]}}